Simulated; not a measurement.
{"conductor": "Rh (fcc)", "grain_boundary": "asymmetric 52.2° boundary (3 -4 0)/(2 -11 10) (Σ75)", "guest": "C", "series": ["One C atom in each repeat of the asymmetric 52.2° boundary (3 -4 0)/(2 -11 10) (Σ75) of Rh (fcc)"], "method_of_the_energies": "Plane-wave PAW DFT in our DFT code, at 0 K, without vibrations or spin–orbit coupling. The periodic cell has 236 atoms, and two boundaries about 15 Å apart, which an inversion makes alike. r²SCAN relaxed its atoms (to 0.015 eV/Å, on a coarser mesh, and without the program's test for saddles) and its third vector. The energies are single points on a mesh of 20 k-points in the whole zone, in a single layer along the normal, with a Gaussian smearing of 0.15 eV extrapolated to none, and with the search for lower electronic states on. Those in PBEsol and RPBE are on r²SCAN's structures, scaled evenly to each method's own bulk volume. The plane waves fade out smoothly around 540 eV in r²SCAN, 510 eV in PBEsol and 510 eV in RPBE. The segregation energy is the cost of moving the guest to the boundary from the perfect crystal, so a negative one favours the boundary. In the perfect crystal the guest has the lowest of 3 forms that r²SCAN relaxed, in holes that a learned potential proposed or in an atom's place. That cell is fixed, and has 144 sites and 72 k-points. Any of the host's atoms that are gained or lost count at the bulk's energy. The clean boundary has the same cutoffs and k-points.", "method_of_the_resistance": "Landauer transmission at zero bias between two semi-infinite perfect crystals, from plane-wave PAW DFT in our DFT code, in r²SCAN, PBEsol and LAK (the meta-GGA of Lebeda, Aschebrock and Kümmel), all on one structure. The junction's potential comes from a slab of 353 atoms, with about 15 Å or more of each crystal, k-points that span 38 Å or more, a Gaussian smearing of 0.1 eV and no search for lower electronic states. Each crystal's potential comes from a bulk run of its own. The plane waves fade out smoothly around 540 eV in r²SCAN, 510 eV in PBEsol and 570 eV in LAK. The conductance per area, G, is averaged over the electrons' energies at 300 K, with the atoms at rest, and is summed over 52 inequivalent k-points in r²SCAN, on a fixed mesh of 10×10. With G₁ and G₂ the perfect crystals' ballistic conductances, the specific resistance is 1/G − (1/G₁ + 1/G₂)/2, a formula that takes the arriving electrons' directions to be randomised. 1 fΩ m² is 10⁻¹⁵ Ω m². The junction is one boundary of the periodic cell, cut midway to the next on each side, and not relaxed again. The program's second, refined self-consistent run was left out.", "structure_found_by": "The clean boundary is the lowest that r²SCAN relaxed after a search on learned potentials. The learned potential PET-MAD relaxed one C atom in each of 190 of the boundary's holes, which gave 141 unlike sites that lie within 4 Å of its plane and beside a disturbed atom. This series takes that potential's three lowest, and others spread evenly over its ranks. This one was number 128 from the lowest, and r²SCAN relaxed it, with no annealing. The guests repeat with the cell.", "tests": "For three lone O and C atoms at such boundaries in Ru and Cu, finer meshes at the boundary changed the segregation energy by at most 0.025 eV (2.5%). A finer sum over k-points, with 15 Å of each crystal in place of 11, changed the added resistance by at most 3% of itself. Thicker grains weren't tested with a guest. Without one, grains about 1.7 times as thick changed the resistance by 7% in MoSi2, by 4% in Cu and by under 2% in seven other conductors. On 15 ordered grain boundaries in 11 conductors, 25 Å of each crystal in the slab changed the resistance by at most 0.5%. As a second code, SIESTA with TBtrans repeated 21 of our smaller general boundaries and faults in PBEsol, on the same structures and by the same formula. Of those, 9 had guests, and all were drawn at random. Our DFT code's whole resistance differed from SIESTA's by a median 0.9%, and by at most 19%.", "lab_check": "We found no usable measurement of what a known amount of an impurity adds to a boundary's resistance. On elemental metals' clean boundaries this method missed its lab check, as in earlier studies, since real polycrystals resisted up to several times as much. These energies haven't been compared with measurements.", "geometry": {"chosen": "At random, from the boundaries with unlike planes on the two sides that fit a small periodic cell, are turned by over 15° and lie over 10° from a symmetric one, leaving out those near Σ3 to Σ11. It stands for a general boundary, but isn't a draw from a real film's.", "lower grain": {"plane": "(3 -4 0)", "along_x": "[4 3 1]"}, "upper grain": {"plane": "(2 -11 10)", "along_x": "[5 0 -1]"}, "disorientation_deg": 52.2, "that_smallest_equivalent_rotation's_axis_from_the_boundary's_normal_deg": 90, "sigma": 75, "largest_strain_of_either_grain_in_the_plane_percent": 0.0, "r²SCAN_lattice_constants_A": [3.801, 3.801, 3.801]}, "guests_per_nm2": 0.92, "segregation_energy_eV": {"r²SCAN": 0.73, "PBEsol": 0.95, "RPBE": 0.78}, "resistance": {"r²SCAN": {"specific_resistance_fOhm_m2": 0.467, "conductance_per_fOhm_m2": 1.115, "perfect_crystal's_ballistic_conductance_per_fOhm_m2": {"lower grain": 2.34, "upper grain": 2.32}, "percent_of_channels_reflected": {"lower grain": 52.3, "upper grain": 51.8}, "percent_that_must_reflect_for_want_of_a_channel_at_the_same_wavevector_of_this_cell": {"lower grain": 3.0, "upper grain": 2.0}, "change_in_the_resistance_on_every_other_k_point_percent": 0.2}, "PBEsol": {"specific_resistance_fOhm_m2": 0.475, "conductance_per_fOhm_m2": 1.102, "perfect_crystal's_ballistic_conductance_per_fOhm_m2": {"lower grain": 2.33, "upper grain": 2.3}, "percent_of_channels_reflected": {"lower grain": 52.7, "upper grain": 52.1}, "percent_that_must_reflect_for_want_of_a_channel_at_the_same_wavevector_of_this_cell": {"lower grain": 3.0, "upper grain": 2.0}, "change_in_the_resistance_on_every_other_k_point_percent": 0.1}, "LAK": {"specific_resistance_fOhm_m2": 0.456, "conductance_per_fOhm_m2": 1.133, "perfect_crystal's_ballistic_conductance_per_fOhm_m2": {"lower grain": 2.35, "upper grain": 2.33}, "percent_of_channels_reflected": {"lower grain": 51.8, "upper grain": 51.4}, "percent_that_must_reflect_for_want_of_a_channel_at_the_same_wavevector_of_this_cell": {"lower grain": 3.0, "upper grain": 2.0}, "change_in_the_resistance_on_every_other_k_point_percent": 0.0}}, "its_range_across_methods_as_percent_of_their_mean": 4.3, "resistivity_that_one_such_boundary_across_a_line_every_10_nm_would_add_uOhm_cm": {"r²SCAN": 4.67, "PBEsol": 4.75, "LAK": 4.56}, "the_clean_boundary": {"r²SCAN_energy_J_m2": 1.53, "specific_resistance_fOhm_m2": {"r²SCAN": 0.414, "PBEsol": 0.423, "LAK": 0.403}}, "added_resistance": {"fOhm_m2": {"r²SCAN": 0.053, "PBEsol": 0.052, "LAK": 0.053}, "as_percent_of_the_clean": {"r²SCAN": 12.8, "PBEsol": 12.3, "LAK": 13.1}, "agreement": "Every method has the resistance rise.", "fOhm_m2_on_every_other_k_point": {"r²SCAN": 0.053, "PBEsol": 0.05, "LAK": 0.053}}, "the_boundary": {"about": "In r²SCAN, against the perfect crystal with as many atoms. An atom is disturbed if its dozen or so nearest neighbours lie, as a root mean square, over 0.27 Å from their places on either side. Those counts, the distances and the holes are of the host's atoms alone. A guest's neighbours reach to 1.25 times its shortest bond to another element, allowing for the atoms' sizes.", "guests": [{"height_over_the_boundary's_plane_A": 2.0, "neighbours_A": [["Rh", 1.85], ["Rh", 1.91], ["Rh", 1.92], ["Rh", 1.92]], "Voronoi_volume_A3": 9.7, "Bader_charge_e": -0.42}], "the_guest_in_the_bulk": {"sort": "an added atom", "neighbours_A": [["Rh", 2.0], ["Rh", 2.0], ["Rh", 2.0], ["Rh", 2.0], ["Rh", 2.0], ["Rh", 2.0]], "Voronoi_volume_A3": 8.0, "Bader_charge_e": -0.59}, "farthest_that_a_host_atom_moved_A": 0.56, "with_the_guests": {"repeat's_area_A2": 108.3, "excess_volume_A3_per_A2": 0.37, "disturbed_atoms_per_nm2": 37.8, "thickness_of_their_layer_A": 7.6, "change_in_pairs_within_3.24_A_per_nm2": {"Rh–Rh": -24.0}, "shortest_distances_A": {"Rh–Rh": {"here": 2.46, "in_the_bulk": 2.69}}, "roomiest_hole's_distance_to_its_atoms_A": {"here": 2.23, "in_the_bulk": 1.9}}, "clean": {"repeat's_area_A2": 108.3, "excess_volume_A3_per_A2": 0.29, "disturbed_atoms_per_nm2": 36.0, "thickness_of_their_layer_A": 7.5, "change_in_pairs_within_3.24_A_per_nm2": {"Rh–Rh": -22.2}, "shortest_distances_A": {"Rh–Rh": {"here": 2.46, "in_the_bulk": 2.69}}, "roomiest_hole's_distance_to_its_atoms_A": {"here": 2.19, "in_the_bulk": 1.9}}}, "structure": {"repeat_in_the_plane_A": [[9.6897, 0.0, 0.0], [2.2361, 11.1804, 0.0]], "lower_crystal": {"fills_the_heights_below_A": 0.0, "vectors_A": [[0.7454, 3.7268, 0.0], [-8.9443, 3.7268, 0.0], [-2.6088, 0.5218, 0.3801]], "atoms_A": [["Rh", 6.895, 3.466, -0.19]]}, "atoms_between_A": [["Rh", 5.025, 7.709, 0.182], ["Rh", 3.544, 0.261, 0.194], ["Rh", 4.292, 3.988, 0.197], ["Rh", 2.426, 8.236, 0.567], ["Rh", 1.678, 4.509, 0.576], ["Rh", 0.934, 0.782, 0.58], ["Rh", 9.498, 8.755, 0.927], ["Rh", 8.011, 1.302, 0.941], ["Rh", 8.762, 5.038, 0.961], ["Rh", 5.408, 1.829, 1.325], ["Rh", 6.891, 9.274, 1.336], ["Rh", 6.149, 5.556, 1.339], ["Rh", 3.54, 6.067, 1.703], ["Rh", 2.8, 2.351, 1.715], ["Rh", 4.291, 9.808, 1.716], ["Rh", 10.625, 6.599, 2.08], ["Rh", 11.367, 10.318, 2.08], ["Rh", 9.872, 2.872, 2.092], ["Rh", 8.751, 10.838, 2.455], ["Rh", 8.003, 7.124, 2.471], ["Rh", 7.266, 3.4, 2.475], ["Rh", 3.91, 0.195, 2.844], ["Rh", 5.393, 7.638, 2.847], ["Rh", 4.656, 3.916, 2.856], ["Rh", 2.801, 8.165, 3.212], ["Rh", 2.051, 4.426, 3.237], ["Rh", 1.306, 0.716, 3.246], ["Rh", 8.369, 1.233, 3.569], ["Rh", 9.882, 8.673, 3.591], ["Rh", 9.124, 4.972, 3.606], ["Rh", 7.242, 9.203, 3.988], ["Rh", 5.775, 1.761, 3.993], ["Rh", 6.511, 5.481, 4.017], ["Rh", 3.908, 5.997, 4.362], ["Rh", 4.658, 9.762, 4.366], ["Rh", 3.171, 2.275, 4.381], ["Rh", 1.327, 6.525, 4.728], ["Rh", 2.073, 10.227, 4.739], ["Rh", 0.558, 2.784, 4.74], ["Rh", 9.109, 10.728, 5.073], ["Rh", 8.368, 7.065, 5.12], ["Rh", 7.625, 3.342, 5.217], ["Rh", 4.303, 0.14, 5.487], ["Rh", 5.022, 3.808, 5.524], ["Rh", 5.764, 7.589, 5.533], ["Rh", 3.196, 8.103, 5.863], ["Rh", 2.379, 4.306, 5.926], ["Rh", 1.725, 0.697, 5.992], ["Rh", 8.768, 1.057, 6.133], ["Rh", 9.501, 4.945, 6.22], ["Rh", 10.276, 8.583, 6.232], ["Rh", 6.185, 1.626, 6.606], ["Rh", 6.812, 5.488, 6.648], ["Rh", 7.645, 9.122, 6.709], ["Rh", 5.113, 9.682, 6.967], ["Rh", 4.257, 5.889, 7.024], ["Rh", 0.542, 2.765, 7.328], ["Rh", 1.724, 6.473, 7.368], ["Rh", 2.486, 10.24, 7.526], ["Rh", 9.554, 10.559, 7.646], ["Rh", 8.801, 6.93, 7.727], ["Rh", 3.865, 3.393, 7.847], ["Rh", 4.169, 0.659, 7.997], ["Rh", 8.053, 4.059, 8.232], ["Rh", 6.235, 7.56, 8.364], ["Rh", 3.674, 7.984, 8.423], ["Rh", 8.289, 1.485, 8.544], ["Rh", 10.7, 8.487, 8.826], ["Rh", 1.674, 4.54, 8.936], ["Rh", 2.077, 1.845, 9.012], ["Rh", 6.057, 2.581, 9.013], ["Rh", 5.419, 5.178, 9.271], ["Rh", 4.538, 10.403, 9.296], ["Rh", 8.264, 11.037, 9.71], ["Rh", 8.41, 8.414, 9.775], ["Rh", 9.104, 5.691, 9.944], ["Rh", 9.56, 3.034, 10.113], ["Rh", 0.152, 0.34, 10.198], ["Rh", 3.169, 6.284, 10.359], ["C", 4.876, 2.353, 10.414], ["Rh", 3.472, 3.666, 10.509], ["Rh", 2.762, 8.944, 10.549], ["Rh", 3.815, 0.8, 10.731], ["Rh", 6.364, 9.39, 10.812], ["Rh", 6.774, 6.775, 10.877], ["Rh", 7.234, 4.134, 10.979], ["Rh", 7.62, 1.452, 11.16], ["Rh", 10.147, 9.961, 11.251], ["Rh", 10.537, 7.354, 11.382], ["Rh", 1.253, 4.728, 11.563], ["Rh", 1.641, 1.993, 11.739], ["Rh", 4.204, 10.516, 11.952], ["Rh", 4.588, 7.871, 12.006], ["Rh", 4.981, 5.255, 12.024], ["Rh", 5.388, 2.575, 12.246], ["Rh", 7.976, 11.044, 12.354], ["Rh", 8.299, 8.416, 12.457], ["Rh", 8.678, 5.785, 12.562], ["Rh", 9.061, 3.11, 12.701], ["Rh", 9.41, 0.435, 12.837], ["Rh", 2.716, 6.324, 13.068], ["Rh", 2.345, 8.963, 13.077], ["Rh", 3.082, 3.652, 13.219], ["Rh", 3.48, 0.99, 13.41], ["Rh", 6.098, 9.512, 13.509], ["Rh", 6.464, 6.855, 13.6], ["Rh", 6.822, 4.213, 13.709], ["Rh", 7.194, 1.534, 13.862], ["Rh", 9.802, 10.052, 14.0], ["Rh", 10.171, 7.406, 14.113], ["Rh", 10.536, 4.75, 14.219], ["Rh", 1.228, 2.081, 14.359], ["Rh", 3.847, 10.612, 14.546], ["Rh", 4.226, 7.948, 14.661], ["Rh", 4.593, 5.292, 14.687], ["Rh", 4.971, 2.645, 14.908], ["Rh", 7.584, 11.16, 15.033], ["Rh", 7.941, 8.495, 15.133]], "upper_crystal": {"fills_the_heights_above_A": 15.194, "vectors_A": [[9.6897, 0.0, 0.0], [2.2361, 11.1804, 0.0], [0.3727, -2.6585, 0.1267]], "atoms_A": [["Rh", 8.32, 5.839, 15.257]]}}, "run_times": ["relaxations of the guest in the boundary's holes, on the learned potential PET-MAD (236 atoms): 801 s on 32 vCPUs (AMD EPYC).", "r²SCAN relaxation of the boundary with its guest, in our DFT code (236 atoms): 340 s on 32 vCPUs (AMD EPYC).", "r²SCAN single points of the grains' perfect crystals, in our DFT code, 2 runs (1 atoms): 9 to 11 s each on one H200.", "r²SCAN relaxation of the clean boundary, in our DFT code (234 atoms): 13 s on one H200.", "relaxations of the guest in the perfect crystal's holes, on the learned potential PET-MAD (145 atoms): 53 s on 32 vCPUs (Intel Xeon).", "r²SCAN relaxation of the guest in the perfect crystal, in our DFT code, 3 runs (144 to 145 atoms): 11 to 31 s each on one H200.", "r²SCAN single point of the perfect supercell, in our DFT code, 2 runs (144 atoms): 12 to 71 s each on one H200.", "r²SCAN single point of the guest in the perfect crystal, in our DFT code (145 atoms): 90 s on one H200.", "PBEsol relaxation of the bulk, in our DFT code (1 atoms): 6 s on 16 vCPUs (AMD EPYC).", "PBEsol single point of the guest in the perfect crystal, in our DFT code (145 atoms): 71 s on one H200.", "PBEsol single point of the perfect supercell, in our DFT code (144 atoms): 40 s on one H200.", "RPBE relaxation of the bulk, in our DFT code (1 atoms): 6 s on 16 vCPUs (AMD EPYC).", "RPBE single point of the guest in the perfect crystal, in our DFT code (145 atoms): 49 s on one H200.", "RPBE single point of the perfect supercell, in our DFT code (144 atoms): 49 s on one H200.", "r²SCAN single point of the bicrystal with its guests, in our DFT code (236 atoms): 111 s on one H100.", "PBEsol single point of the bicrystal with its guests, in our DFT code (236 atoms): 53 s on one H100.", "PBEsol single points of the grains' perfect crystals, in our DFT code (1 atoms): 9 s on one H200.", "RPBE single point of the bicrystal with its guests, in our DFT code (236 atoms): 59 s on one H100.", "RPBE single points of the grains' perfect crystals, in our DFT code (1 atoms): 26 s on one H200.", "r²SCAN single point of the bicrystal, in our DFT code (234 atoms): 86 s on one H200.", "PBEsol single point of the bicrystal, in our DFT code (234 atoms): 45 s on one H200.", "RPBE single point of the bicrystal, in our DFT code (234 atoms): 47 s on one H200.", "r²SCAN transmission in our DFT code (353 atoms): 364 s on one H100.", "PBEsol transmission in our DFT code (353 atoms): 333 s on one H100.", "LAK transmission in our DFT code (353 atoms): 417 s on one H100.", "r²SCAN transmission in our DFT code (352 atoms): 348 s on one H200.", "PBEsol transmission in our DFT code (352 atoms): 301 s on one H200.", "LAK transmission in our DFT code (352 atoms): 393 s on one H200.", "r²SCAN relaxation of the boundary with its guests taken out again, in our DFT code (234 atoms): 187 s on 32 vCPUs (AMD EPYC)."]}